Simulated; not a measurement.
{"formula": "BaSO4", "space_group": "Pnma", "property": "the elastic constants, and the bulk, shear and Young's moduli", "method": {"name": "small strains, starting from the crystal as relaxed in LAK", "program": "VASP 6.6.1", "run_in": "LAK", "as_run": ["VASP strained the relaxed crystal, in LAK."], "in_general": "The cell is strained slightly along each independent direction, its atoms are relaxed, and the elastic constants are read from the stresses, in the ground state's own method and magnetic order. The moduli are Hill's means for a dense polycrystal at 0 K. They say how a perfect crystal gives at first, and nothing of when it yields or breaks. Our DFT code, VASP or ABINIT gives the forces and stresses, and our own scripts fit the constants to them. Outside our DFT code they also relax the atoms, and they correct VASP's stress for its cutoff."}, "notes": ["VASP strained the relaxed crystal, in LAK."], "caution": "Some of these results are doubtful; see the notes after them.", "structure": {"cell": {"a": 8.949, "b": 5.467, "c": 7.194}, "sites": [["Ba", "4c", 0.1851, 0.25, 0.1586], ["S", "4c", 0.0624, 0.25, 0.6916], ["O", "4c", 0.1832, 0.25, 0.5512], ["O", "4c", 0.4131, 0.25, 0.8928], ["O", "8d", 0.0796, 0.0297, 0.812]], "relaxed_in": "LAK", "starting_structure": "a measured one from the Crystallography Open Database"}, "values": {"bulk_modulus_in_GPa": 63, "shear_modulus_in_GPa": 19, "Young's_modulus_in_GPa": 52}, "notes_on_the_results": {"notes": ["Elastic constants in GPa (atoms relaxed under strains of about 1%, x along a and y in the plane of a and b): C₁₁ = 101, C₁₂ = 58.8, C₁₃ = 36.1, C₂₂ = 83.8, C₂₃ = 37.2, C₃₃ = 117, C₄₄ = 5.2, C₅₅ = 29.7, C₆₆ = 27.8.", "A polycrystal, by Hill's mean: bulk modulus 62.7 GPa, shear modulus 19.1 GPa, Young's modulus 52.0 GPa, Poisson's ratio 0.36. The crystal is so anisotropic that the mean is only a rough guide, since Reuss's and Voigt's bounds put the shear modulus between 14.4 and 23.9 GPa."]}, "run_times": {"this_calculation": ["The learned potential PET-OMat, finite-difference Hessian to precondition DFT's relaxation, 7 runs (24 atoms): 11 to 15 s each on 4 vCPUs (Intel Xeon), summing to 89 s.", "VASP, LAK relaxation in a fixed cell for the elastic constants, 7 runs (24 atoms, 48 k-points): from 6.3 min (2 steps) to 31 min (9 steps) on 16 vCPUs, summing to 2.4 h.", "Together these used 38 vCPU-hours."]}}